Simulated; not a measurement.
{"formula": "FrHgPo", "space_group": "Immm", "property": "electric field gradients and quadrupole couplings", "method": {"name": "r²SCAN+rVV10", "program": "dft", "known_error": "These runs use's own PAW data, which differ from the ground state's."}, "notes": ["The gradients are for atoms at rest. Vzz is the tensor's principal value of largest size. A coupling is the size of eQVzz/h, for the isotope's tabulated quadrupole moment Q (Stone, IAEA, INDC(NDS)-0833, 2021).", "Spin–orbit coupling is left out, which can move the gradients at and beside Hg and Po. In our tests it moved some heavy elements' by next to nothing, and Bi's in Bi₂Se₃ by over half.", "The remaining notes are on the crystal's structure and ground state.", "Nearly all the compounds of Fr and Po from which the hull is built are copies of like elements' compounds, so a missing competing phase is likelier than usual.", "Without spin–orbit coupling, the gap in r²SCAN+rVV10 of a compound of Pb, Bi or Po can be far wider than the real one, as it is in PbTe and Bi₂Te₃.", "With spin–orbit coupling a gap in r²SCAN+rVV10 is usually too narrow, so it needn't be nearer the real one than the gap without."], "caution": "Some of these results are doubtful; see the notes after them.", "structure": {"cell": {"a": 4.816, "b": 10.193, "c": 10.683}, "sites": [["Fr", "4g", 0, 0.2253, 0], ["Hg", "4i", 0, 0, 0.3714], ["Po", "4j", 0.5, 0, 0.2128]], "relaxed_in": "r²SCAN+rVV10", "starting_structure": "a guess, made by putting other elements into another crystal's structure, with its cell estimated from like compounds, by learned potentials and a fit to DFT's volumes"}, "values": {"sites": {"Fr": {"Vzz_1e21_V_per_m2": 8.88, "asymmetry": 0.86}, "Hg": {"Vzz_1e21_V_per_m2": 53.7, "asymmetry": 0.22, "Vzz_axis": "along b", "isotope": "201Hg", "quadrupole_coupling_size_MHz": 502, "highest_NQR_line_MHz": 253}, "Po": {"Vzz_1e21_V_per_m2": -61.0, "asymmetry": 0.97}}}, "ground_state": {"method": "r²SCAN+rVV10", "program": "dft", "energy_above_hull_meV_per_atom": 0, "magnetic_order": "none"}, "notes_on_the_results": {"notes": ["We haven't compared a gradient at Fr, Hg and Po with measurement, so the known error doesn't cover it.", "Where the asymmetry is near 1, Vzz's sign and axis say little."]}, "run_times": {"this_property": ["r²SCAN+rVV10 single point with electric field gradients (6 atoms, 160 k-points): 23 s on 4 vCPUs (Intel Xeon)."]}}